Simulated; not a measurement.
{"formula": "Ni13Ga2", "space_group": "P-1", "property": "magnetic ground state among collinear orders", "method": {"name": "r²SCAN", "program": "dft", "known_error": "On metals of V to Ni other than oxides and halides in our tests, it told rightly whether a magnet has a net moment or is an antiferromagnet in 82 of 96, made strong magnets' net moments 14% too large on average, and gave moments to 13 of 22 that have no magnetic order. Its competing phases and elements may have used any of our builds. Put on one zero, their energies agreed within 0.13 meV per atom in nine of ten, but about one magnetic run in fifty ended in another state."}, "notes": ["The moments are spins alone, and a site's is that within a sphere whose radius is about 0.4 of its atom's shortest bond.", "A label such as Ni1 counts that element's sites, in the structure's order.", "Moments that are too large can reverse the polarisation's sign, as they do in iron.", "In our tests r²SCAN made most magnetic metals' net moments too large, a few by over half. A weak moment can be several times too large, and even a large one may not be real."], "caution": "Some of these results are doubtful; see the notes after them.", "structure": {"cell": {"a": 5.516, "b": 5.573, "c": 6.094, "alpha": 68.33, "beta": 69.16, "gamma": 84.27}, "sites": [["Ni", "1a", 0, 0, 0], ["Ni", "2i", 0.0692, 0.7404, 0.3987], ["Ni", "2i", 0.1989, 0.2013, 0.1997], ["Ni", "2i", 0.2684, 0.9377, 0.6016], ["Ni", "2i", 0.3336, 0.6681, 1.0021], ["Ni", "2i", 0.3987, 0.3995, 0.3929], ["Ni", "2i", 0.47, 0.1292, 0.7987], ["Ga", "2i", 0.1423, 0.4651, 0.7861]], "relaxed_in": "r²SCAN", "starting_structure": "a calculated one from the Alexandria database"}, "values": {"magnetic_order": "ferromagnetic", "kind_of_order_is_decided_in_this_method": true, "net_moment_μB_per_formula_unit": 6.88, "magnetisation_T": 0.49, "site_moments_μB": {"Ni1": 0.6, "Ni2": 0.51, "Ni3": 0.54, "Ni4": 0.69, "Ni5": 0.58, "Ni6": 0.55, "Ni7": 0.67}, "spin_polarisation_at_fermi_level_percent": -62, "list_of_orders": [{"order": "parallel spins", "energy_meV_per_magnetic_atom": 0}, {"order": "no moments", "energy_meV_per_magnetic_atom": 46}]}, "ground_state": {"method": "r²SCAN", "program": "dft", "energy_above_hull_meV_per_atom": 41}, "notes_on_the_results": {"notes": ["By their coarse meshes of k-points, the list's energies can be several meV off.", "The polarisation is averaged over about 0.1 eV, and is negative since it favours the minority spin.", "This is the lowest state found from 13 collinear starts. The list's distances and energies, per Ni, are from rougher runs with fewer k-points, on the structure relaxed from parallel spins. With the two compared states relaxed and with the full k-points, the best other state lies 45 meV per Ni higher."]}}